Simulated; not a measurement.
{"formula": "TiNb2Sn", "space_group": "P4_2/mmc", "property": "orbital make-up of the electronic states", "method": {"name": "r²SCAN, with Löwdin's projections of the states", "program": "our DFT code", "known_error": "In our tests on 61 crystals, our DFT code and VASP agreed within 0.05 eV on a centre and 1 point on a share nine times in ten, but another choice of orbitals often changes a share by 10 to 60% of itself, and typically moves a centre by 0.1 eV, or by 0.3 for an early metal's d and 0.7 for a metal's p."}, "notes": ["Our DFT code projects the states on free atoms' orbitals, made orthogonal by Löwdin's method, and our own script averages over energy, so counts and shares are approximate.", "A shell's centre is the mean energy of the middle 80% of its filled states, over all its element's atoms, and its marks are the means around their 10% and 90% points. Its count includes its share of the bonds, so a formally empty shell has one too.", "Energies are from the Fermi level, and states are counted down to −17 eV. A shell may have gaps between its marks, so its centre is a mean and needn't be a level. Weight in a distant band can pull a mark far out, and the centre too.", "Densities of states are of both spins, and are converged to about 5%, except beside narrow peaks and in dips. Those at the Fermi level are averaged over about 0.1 eV, so beside a steep edge they take in its tail.", "The rest of the states lies in shells that aren't named, such as most elements' outer s, or in no orbital, as between the atoms. Most metals' empty p shells aren't projected on, so their neighbours' counts and shares take in part of that weight.", "These states are calculated without spin–orbit coupling, which would split Sn 5p.", "The remaining notes are on the crystal's structure and ground state.", "r²SCAN can give a metal moments that are too large, or that the real one lacks, and can choose the wrong order."], "structure": {"cell": {"a": 5.265, "c": 5.332}, "sites": [["Ti", "2e", 0, 0, 0.25], ["Nb", "4k", 0.2496, 0.5, 0.5], ["Sn", "2c", 0, 0.5, 0]], "relaxed_in": "r²SCAN", "starting_structure": "a calculated one from the Open Quantum Materials Database"}, "values": {"filled_shells": {"Ti 3d": {"electrons_per_atom": 2.9, "centre_eV": -1.25, "lower_mark_eV": -3.4, "upper_mark_eV": -0.2}, "Nb 4d": {"electrons_per_atom": 4.4, "centre_eV": -1.8, "lower_mark_eV": -4.1, "upper_mark_eV": -0.3}, "Sn 5s": {"electrons_per_atom": 1.2, "centre_eV": -8.31, "lower_mark_eV": -8.9, "upper_mark_eV": -5.9}, "Sn 5p": {"electrons_per_atom": 3.0, "centre_eV": -3.14, "lower_mark_eV": -4.6, "upper_mark_eV": -1.1}}, "states_at_the_fermi_level_per_eV_per_atom": 1.15, "mean_states_per_eV_per_atom_in_ranges_from_the_fermi_level": {"−1.5 to 0 eV": 1.07, "−0.3 to 0 eV": 1.38, "0 to 0.3 eV": 0.81, "0 to 1.5 eV": 0.65}, "shares_at_the_fermi_level_percent": {"Nb 4d": 57, "Ti 3d": 29, "Sn 5p": 5, "Sn 5s": 1, "the rest": 8}, "states_at_the_fermi_level_per_eV_per_atom_of_its_element": {"Ti 3d": 1.35, "Nb 4d": 1.32, "Sn 5s": 0.026, "Sn 5p": 0.25}}, "ground_state": {"method": "r²SCAN", "program": "our DFT code", "energy_above_hull_meV_per_atom": 44, "magnetic_order": "ferromagnetic"}, "notes_on_the_results": {"notes": ["Within 1.5 eV of the Fermi level the density of states, per eV and atom and averaged over about 0.1 eV, is highest (1.43) at −0.10 eV. It stays above half of that from −0.88 to +0.47 eV. Within 1.5 eV of the Fermi level it is lowest (0.51) at +1.00 eV.", "The remaining notes are on the crystal's structure and ground state.", "Another structure of this formula, one from OQMD in space group Ama2, lies 6 meV per atom below the crystal."]}, "run_times": {"this_property": ["Our DFT code, r²SCAN single point with density of states (8 atoms, 7×7×7 k-mesh, 13×13×13 k-mesh for the density of states, spin-polarised): 33 s on 16 vCPUs (AMD EPYC)."]}}